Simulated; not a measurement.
{"material": "amorphous Hf₀.₈Al₀.₂O₁.₉ on SiGe₃", "family": "amorphous insulators on silicon, germanium and other cubic channels", "design": {"channel": "SiGe3", "host": "Hf", "guest": "Al", "share": 0.2, "nitrogen": 0}, "what": "one periodic stack of amorphous Hf₀.₈Al₀.₂O₁.₉ and SiGe₃(001), with two interfaces", "formula": "Al8Hf32Ge64O92Si24", "method": "A stack is periodic, with two abrupt interfaces on SiGe₃(001), and has no native oxide, interlayer, hydrogen or fixed charge. The insulator has just enough extra anions to take the electrons of the faces' cut bonds. The channel is an unstrained, ordered cell of eight atoms, and not a random alloy. The insulator was melted and quenched between the faces by the learned potential PET-MAD, with every mass set to 25 u, under restraints that keep the channel whole, its back bonds free of anions, the anions apart and the film unpolarised. Then r²SCAN relaxed it for up to about eight steps at one k-point, with the channel's inner planes held, and lined up the two sides by the potentials at their atoms. The insulator's edges are medians over 6 cells of the glass alone, which PET-MAD quenched and r²SCAN relaxed. They are from PBE0 with 1/ε∞ of exact exchange, in one snapshot of PET-MAD's zero-point and 300 K vibrations. The channel's edges are HSE06's at r²SCAN's lattice, with the valence edge raised as spin–orbit coupling raises r²SCAN's. The code is our DFT code, but for the channel's lattice and spin–orbit shift and the glass's ε∞, which are VASP's.", "check_against_measurements": {"summary": "This method failed its check, against internal photoemission from one group on 12 channels and photoemission from seven groups on silicon. Between channels, a change in the insulator's conduction edge over the channel's valence edge was 0.68 eV off (root mean square), where 0.5 was allowed and predicting no change gives 0.70. A change of insulator was 0.69 eV off for electrons, against 0.64, and 0.87 for holes, against 0.92. Without silica, both were about twice as far off as predicting no change. Against internal photoemission, the conduction edges of insulators other than silica lay 0.5 eV too low on silicon, on average, and 0.5 eV too high on germanium. Barriers for holes were 0.7 eV too high on average, and Al₂O₃'s and HfO₂'s on silicon 0.9 to 2.3 eV too high. Nine of the alloy channels weren't compared, SiGe among them. The channel's gap, which the barrier for electrons subtracts, is unchecked, as are the density, the permittivity and the bonds.", "properties": {}}, "caveats": ["The potential feels no long-range field, and it sets where the ions near the interface end up, and so the interface's dipole. Melting eight pairs again in r²SCAN moved their mean barriers by up to 0.7 eV, and the standard errors leave that out.", "A stack has a gap if r²SCAN gives it over 0.3 eV at its one k-point. The others are averaged in, and the mean is unsound if they are the majority.", "By our own rule, a cell is partly crystallised if its cations' strongest Bragg peak is over half a perfect crystal's. Glassy ones have 0.15 to 0.4 of it, and some lie between.", "The hybrid's gaps of these glasses can miss those of real films by about 2 eV either way. Silica's is 9.9 eV against a measured 8.9 (Afanas'ev and Stesmans, 2000)."], "this_stack": {"electron_barrier_ev": 2.987, "hole_barrier_ev": 2.586, "r2scan_gap_at_one_k_point_ev": 0.517}, "mean_of_all_stacks": {"electron_barrier_ev": 2.418, "hole_barrier_ev": 3.154, "percent_with_a_gap": 100.0}, "partly_crystallised": false, "strongest_bragg_peak_of_the_cations": 0.239, "mean_atom_of_the_channel_faces": {"bonds_to_insulator_anions": 2.0, "bonds_to_insulator_cations": 0.0, "bonds_along_the_face": 0.0, "share_with_under_four_bonds": 0.062}, "largest_force_left_ev_angstrom": 0.071, "quench_ps": 13.8, "structure_from_learned_potential": {"lattice_angstrom": [[11.229, 0.0, 0.0], [0.0, 11.229, 0.0], [0.0, 0.0, 30.15]], "sites_fractional": [["Ge", 0.0164, 0.011, 0.4672], ["Ge", 0.2326, 0.2179, 0.4583], ["Ge", 0.0093, 0.4919, 0.4688], ["Ge", 0.2685, 0.7654, 0.4617], ["Ge", 0.5072, 0.9916, 0.4612], ["Ge", 0.7332, 0.2328, 0.4683], ["Ge", 0.5029, 0.5149, 0.4664], ["Ge", 0.7224, 0.7266, 0.475], ["Ge", 0.3762, 0.112, 0.4146], ["Ge", 0.3739, 0.6209, 0.4157], ["Ge", 0.8767, 0.1242, 0.42], ["Ge", 0.8717, 0.6198, 0.4259], ["Si", 0.1247, 0.3702, 0.4176], ["Si", 0.1236, 0.8757, 0.4185], ["Si", 0.622, 0.3752, 0.4223], ["Si", 0.6332, 0.8655, 0.4186], ["Si", 0.2465, 0.9928, 0.3713], ["Si", 0.2464, 0.4961, 0.373], ["Si", 0.7509, 0.9967, 0.3742], ["Si", 0.7481, 0.4979, 0.3762], ["Ge", 0.9992, 0.2505, 0.3724], ["Ge", 0.9959, 0.7471, 0.3759], ["Ge", 0.5008, 0.2514, 0.3738], ["Ge", 0.5021, 0.7503, 0.3722], ["Ge", 0.1264, 0.1236, 0.3259], ["Ge", 0.3736, 0.3764, 0.3259], ["Ge", 0.1264, 0.6236, 0.3259], ["Ge", 0.3736, 0.8764, 0.3259], ["Ge", 0.6264, 0.1236, 0.3259], ["Ge", 0.8736, 0.3764, 0.3259], ["Ge", 0.6264, 0.6236, 0.3259], ["Ge", 0.8736, 0.8764, 0.3259], ["Ge", 0.0014, 0.9986, 0.2783], ["Ge", 0.2486, 0.2514, 0.2783], ["Ge", 0.0014, 0.4986, 0.2783], ["Ge", 0.2486, 0.7514, 0.2783], ["Ge", 0.5014, 0.9986, 0.2783], ["Ge", 0.7486, 0.2514, 0.2783], ["Ge", 0.5014, 0.4986, 0.2783], ["Ge", 0.7486, 0.7514, 0.2783], ["Ge", 0.3736, 0.1236, 0.2317], ["Ge", 0.3736, 0.6236, 0.2317], ["Ge", 0.8736, 0.1236, 0.2317], ["Ge", 0.8736, 0.6236, 0.2317], ["Si", 0.1264, 0.3764, 0.2317], ["Si", 0.1264, 0.8764, 0.2317], ["Si", 0.6264, 0.3764, 0.2317], ["Si", 0.6264, 0.8764, 0.2317], ["Si", 0.2486, 0.9986, 0.1862], ["Si", 0.2486, 0.4986, 0.1862], ["Si", 0.7486, 0.9986, 0.1862], ["Si", 0.7486, 0.4986, 0.1862], ["Ge", 0.0014, 0.2514, 0.1862], ["Ge", 0.0014, 0.7514, 0.1862], ["Ge", 0.5014, 0.2514, 0.1862], ["Ge", 0.5014, 0.7514, 0.1862], ["Ge", 0.1264, 0.1236, 0.1397], ["Ge", 0.3736, 0.3764, 0.1397], ["Ge", 0.1264, 0.6236, 0.1397], ["Ge", 0.3736, 0.8764, 0.1397], ["Ge", 0.6264, 0.1236, 0.1397], ["Ge", 0.8736, 0.3764, 0.1397], ["Ge", 0.6264, 0.6236, 0.1397], ["Ge", 0.8736, 0.8764, 0.1397], ["Ge", 0.0062, 0.9964, 0.0942], ["Ge", 0.2534, 0.248, 0.0933], ["Ge", 0.0036, 0.5031, 0.0888], ["Ge", 0.2498, 0.7507, 0.089], ["Ge", 0.503, 0.9967, 0.0906], ["Ge", 0.7515, 0.2511, 0.0903], ["Ge", 0.5071, 0.4938, 0.0927], ["Ge", 0.7511, 0.7546, 0.0906], ["Ge", 0.3721, 0.119, 0.0451], ["Ge", 0.3842, 0.6185, 0.047], ["Ge", 0.8824, 0.118, 0.0482], ["Ge", 0.8751, 0.6333, 0.0404], ["Si", 0.1477, 0.3844, 0.0475], ["Si", 0.128, 0.888, 0.0437], ["Si", 0.6342, 0.38, 0.0429], ["Si", 0.6332, 0.8826, 0.0431], ["Si", 0.2377, 0.0159, 0.9948], ["Si", 0.2871, 0.4833, 0.9987], ["Si", 0.7607, 0.0077, 0.9987], ["Si", 0.7328, 0.5252, 0.9966], ["Ge", 0.0336, 0.237, 0.0098], ["Ge", 0.9806, 0.797, 0.9935], ["Ge", 0.4867, 0.2625, 0.0017], ["Ge", 0.5238, 0.73, 0.0013], ["Al", 0.7645, 0.893, 0.9147], ["O", 0.4372, 0.0852, 0.6527], ["Hf", 0.9209, 0.4067, 0.9103], ["O", 0.7551, 0.3982, 0.7781], ["Hf", 0.9995, 0.1104, 0.6485], ["O", 0.2799, 0.958, 0.9482], ["O", 0.72, 0.6217, 0.7084], ["O", 0.6168, 0.6127, 0.4865], ["O", 0.4064, 0.2866, 0.8334], ["O", 0.6839, 0.1895, 0.8323], ["O", 0.6021, 0.9795, 0.6917], ["Hf", 0.136, 0.5175, 0.7747], ["O", 0.7404, 0.7805, 0.5308], ["Hf", 0.9789, 0.3956, 0.5748], ["O", 0.9265, 0.5884, 0.6833], ["O", 0.1413, 0.3456, 0.5615], ["O", 0.8149, 0.0899, 0.6604], ["O", 0.4983, 0.8, 0.8618], ["Hf", 0.7656, 0.2758, 0.6415], ["O", 0.7173, 0.1183, 0.9693], ["O", 0.8401, 0.9012, 0.9696], ["Hf", 0.4181, 0.9942, 0.7186], ["O", 0.8098, 0.4361, 0.61], ["O", 0.8345, 0.741, 0.6176], ["Hf", 0.389, 0.4556, 0.8109], ["O", 0.4863, 0.7458, 0.558], ["Al", 0.5731, 0.0246, 0.636], ["O", 0.3886, 0.3855, 0.9802], ["O", 0.5045, 0.0629, 0.8729], ["O", 0.8248, 0.8746, 0.7214], ["O", 0.2416, 0.7186, 0.8728], ["O", 0.54, 0.7045, 0.785], ["O", 0.8357, 0.0009, 0.5481], ["O", 0.0378, 0.5515, 0.6009], ["O", 0.0025, 0.291, 0.9563], ["O", 0.3241, 0.8843, 0.68], ["O", 0.7775, 0.681, 0.7951], ["O", 0.4119, 0.4999, 0.5124], ["O", 0.5076, 0.4037, 0.5761], ["Al", 0.3075, 0.1792, 0.6534], ["O", 0.5723, 0.4868, 0.8235], ["O", 0.0187, 0.9439, 0.6212], ["O", 0.9943, 0.6265, 0.787], ["O", 0.8085, 0.2668, 0.8925], ["Hf", 0.9138, 0.6586, 0.8478], ["O", 0.8397, 0.3374, 0.6923], ["O", 0.0222, 0.5563, 0.8921], ["O", 0.6185, 0.9371, 0.9286], ["O", 0.0258, 0.2835, 0.8727], ["Hf", 0.3623, 0.7721, 0.8172], ["O", 0.4853, 0.4772, 0.7443], ["O", 0.6012, 0.3234, 0.6568], ["O", 0.1958, 0.5558, 0.7065], ["Hf", 0.6767, 0.0657, 0.5431], ["O", 0.7426, 0.1329, 0.744], ["O", 0.2698, 0.3175, 0.6797], ["O", 0.9294, 0.1583, 0.798], ["O", 0.305, 0.6213, 0.7884], ["Hf", 0.2131, 0.5465, 0.8948], ["O", 0.6405, 0.0987, 0.4737], ["O", 0.1688, 0.7443, 0.6176], ["O", 0.2256, 0.5663, 0.9622], ["O", 0.4891, 0.1034, 0.7741], ["Hf", 0.1457, 0.6522, 0.556], ["Hf", 0.9165, 0.1383, 0.8599], ["Al", 0.6346, 0.7758, 0.576], ["Al", 0.5176, 0.2807, 0.6112], ["O", 0.0401, 0.3693, 0.7592], ["O", 0.061, 0.0473, 0.8883], ["O", 0.1795, 0.098, 0.6364], ["Hf", 0.4448, 0.9137, 0.911], ["O", 0.4891, 0.1895, 0.9494], ["O", 0.8194, 0.4937, 0.8628], ["Hf", 0.7758, 0.5897, 0.6434], ["O", 0.423, 0.5505, 0.6497], ["O", 0.3271, 0.2677, 0.4999], ["O", 0.3641, 0.2526, 0.6031], ["O", 0.6301, 0.6404, 0.6073], ["O", 0.146, 0.1298, 0.981], ["O", 0.8122, 0.4654, 0.9587], ["O", 0.2667, 0.7542, 0.521], ["O", 0.2922, 0.1183, 0.7134], ["Hf", 0.3137, 0.3672, 0.5531], ["Hf", 0.637, 0.5549, 0.7633], ["O", 0.5205, 0.9739, 0.5214], ["O", 0.3217, 0.9329, 0.5785], ["Hf", 0.464, 0.5735, 0.5864], ["Al", 0.3962, 0.8615, 0.5355], ["Hf", 0.1365, 0.8713, 0.8898], ["O", 0.0269, 0.1717, 0.7102], ["O", 0.6188, 0.1541, 0.6001], ["Hf", 0.8868, 0.7168, 0.733], ["O", 0.6706, 0.947, 0.7998], ["O", 0.0468, 0.7647, 0.7077], ["Hf", 0.6448, 0.1412, 0.9053], ["O", 0.9296, 0.4216, 0.5121], ["O", 0.7759, 0.7696, 0.8783], ["Hf", 0.2218, 0.9166, 0.6289], ["O", 0.1253, 0.1198, 0.4826], ["O", 0.6348, 0.623, 0.9807], ["O", 0.5851, 0.3215, 0.8957], ["O", 0.3847, 0.4909, 0.8792], ["Hf", 0.3513, 0.4653, 0.6988], ["O", 0.3827, 0.8765, 0.4735], ["O", 0.2129, 0.1492, 0.7975], ["O", 0.1194, 0.575, 0.4961], ["Hf", 0.6533, 0.7949, 0.8247], ["Hf", 0.8766, 0.2767, 0.7517], ["Hf", 0.1419, 0.2051, 0.9137], ["O", 0.057, 0.8026, 0.9435], ["Hf", 0.1781, 0.2346, 0.7431], ["Hf", 0.362, 0.0943, 0.8254], ["O", 0.9409, 0.2404, 0.6093], ["Hf", 0.6948, 0.3697, 0.8449], ["O", 0.0187, 0.7753, 0.5417], ["O", 0.2237, 0.3629, 0.9184], ["O", 0.2773, 0.3876, 0.7607], ["Hf", 0.9086, 0.8601, 0.5777], ["O", 0.4478, 0.7819, 0.9554], ["O", 0.7948, 0.0258, 0.8866], ["Al", 0.7539, 0.008, 0.7075], ["O", 0.6338, 0.924, 0.5972], ["O", 0.1909, 0.4696, 0.8336], ["O", 0.0129, 0.8057, 0.852], ["O", 0.2852, 0.5422, 0.5773], ["Al", 0.6425, 0.0973, 0.788], ["O", 0.3011, 0.9313, 0.8593], ["O", 0.743, 0.2331, 0.5266], ["O", 0.3638, 0.9096, 0.7767], ["Hf", 0.0889, 0.6438, 0.6648], ["O", 0.2988, 0.1615, 0.8893], ["Hf", 0.4007, 0.313, 0.9014]]}, "structure_after_r2scan": {"lattice_angstrom": [[11.229, 0.0, 0.0], [0.0, 11.229, 0.0], [0.0, 0.0, 30.15]], "sites_fractional": [["Ge", 0.0232, 0.0301, 0.4535], ["Ge", 0.2337, 0.2262, 0.4571], ["Ge", 0.0003, 0.4908, 0.4671], ["Ge", 0.263, 0.7648, 0.461], ["Ge", 0.4994, 0.9929, 0.4607], ["Ge", 0.7212, 0.2397, 0.4696], ["Ge", 0.4967, 0.5174, 0.4673], ["Ge", 0.7148, 0.7286, 0.4744], ["Ge", 0.373, 0.1155, 0.4144], ["Ge", 0.3688, 0.6204, 0.4161], ["Ge", 0.86, 0.1335, 0.4192], ["Ge", 0.8662, 0.6222, 0.4262], ["Si", 0.1208, 0.3732, 0.4177], ["Si", 0.122, 0.8711, 0.4165], ["Si", 0.6153, 0.3792, 0.4229], ["Si", 0.6264, 0.8676, 0.4195], ["Si", 0.2467, 0.9945, 0.3706], ["Si", 0.2446, 0.4954, 0.3721], ["Si", 0.747, 0.9941, 0.3737], ["Si", 0.7458, 0.4984, 0.376], ["Ge", 0.0, 0.2494, 0.3721], ["Ge", 0.9913, 0.7445, 0.3745], ["Ge", 0.5009, 0.2517, 0.3732], ["Ge", 0.4998, 0.749, 0.3721], ["Ge", 0.1264, 0.1236, 0.3259], ["Ge", 0.3736, 0.3764, 0.3259], ["Ge", 0.1264, 0.6236, 0.3259], ["Ge", 0.3736, 0.8764, 0.3259], ["Ge", 0.6264, 0.1236, 0.3259], ["Ge", 0.8736, 0.3764, 0.3259], ["Ge", 0.6264, 0.6236, 0.3259], ["Ge", 0.8736, 0.8764, 0.3259], ["Ge", 0.0014, 0.9986, 0.2783], ["Ge", 0.2486, 0.2514, 0.2783], ["Ge", 0.0014, 0.4986, 0.2783], ["Ge", 0.2486, 0.7514, 0.2783], ["Ge", 0.5014, 0.9986, 0.2783], ["Ge", 0.7486, 0.2514, 0.2783], ["Ge", 0.5014, 0.4986, 0.2783], ["Ge", 0.7486, 0.7514, 0.2783], ["Ge", 0.3736, 0.1236, 0.2317], ["Ge", 0.3736, 0.6236, 0.2317], ["Ge", 0.8736, 0.1236, 0.2317], ["Ge", 0.8736, 0.6236, 0.2317], ["Si", 0.1264, 0.3764, 0.2317], ["Si", 0.1264, 0.8764, 0.2317], ["Si", 0.6264, 0.3764, 0.2317], ["Si", 0.6264, 0.8764, 0.2317], ["Si", 0.2486, 0.9986, 0.1862], ["Si", 0.2486, 0.4986, 0.1862], ["Si", 0.7486, 0.9986, 0.1862], ["Si", 0.7486, 0.4986, 0.1862], ["Ge", 0.0014, 0.2514, 0.1862], ["Ge", 0.0014, 0.7514, 0.1862], ["Ge", 0.5014, 0.2514, 0.1862], ["Ge", 0.5014, 0.7514, 0.1862], ["Ge", 0.1264, 0.1236, 0.1397], ["Ge", 0.3736, 0.3764, 0.1397], ["Ge", 0.1264, 0.6236, 0.1397], ["Ge", 0.3736, 0.8764, 0.1397], ["Ge", 0.6264, 0.1236, 0.1397], ["Ge", 0.8736, 0.3764, 0.1397], ["Ge", 0.6264, 0.6236, 0.1397], ["Ge", 0.8736, 0.8764, 0.1397], ["Ge", 0.0042, 0.9984, 0.0941], ["Ge", 0.2505, 0.2495, 0.0932], ["Ge", 0.0019, 0.5048, 0.0892], ["Ge", 0.2478, 0.7514, 0.0896], ["Ge", 0.5005, 0.9985, 0.091], ["Ge", 0.7497, 0.2519, 0.0906], ["Ge", 0.5041, 0.4961, 0.0926], ["Ge", 0.7502, 0.7557, 0.0905], ["Ge", 0.3687, 0.1203, 0.0446], ["Ge", 0.3793, 0.6206, 0.0463], ["Ge", 0.878, 0.1179, 0.0474], ["Ge", 0.8727, 0.6335, 0.0398], ["Si", 0.1425, 0.3848, 0.0466], ["Si", 0.1254, 0.8881, 0.0433], ["Si", 0.6311, 0.3812, 0.0429], ["Si", 0.629, 0.8828, 0.0433], ["Si", 0.2316, 0.0186, 0.9946], ["Si", 0.2806, 0.4857, 0.9981], ["Si", 0.7554, 0.0063, 0.9984], ["Si", 0.7281, 0.5271, 0.997], ["Ge", 0.0265, 0.2388, 0.0096], ["Ge", 0.9771, 0.7991, 0.9928], ["Ge", 0.4814, 0.2666, 0.0021], ["Ge", 0.5201, 0.7325, 0.0009], ["Al", 0.7556, 0.8927, 0.9135], ["O", 0.4367, 0.108, 0.6519], ["Hf", 0.9087, 0.4067, 0.909], ["O", 0.7417, 0.3958, 0.7763], ["Hf", 0.9816, 0.1093, 0.6469], ["O", 0.275, 0.9615, 0.9482], ["O", 0.7065, 0.6188, 0.7068], ["O", 0.6118, 0.6143, 0.4864], ["O", 0.3944, 0.287, 0.8334], ["O", 0.6698, 0.1873, 0.8313], ["O", 0.5865, 0.9755, 0.6906], ["Hf", 0.121, 0.5139, 0.7736], ["O", 0.7304, 0.7793, 0.5311], ["Hf", 0.9626, 0.3929, 0.5717], ["O", 0.913, 0.5853, 0.6816], ["O", 0.1256, 0.3469, 0.558], ["O", 0.797, 0.0869, 0.6586], ["O", 0.4869, 0.7998, 0.8601], ["Hf", 0.7483, 0.2768, 0.6386], ["O", 0.7089, 0.1155, 0.9691], ["O", 0.8322, 0.8999, 0.9689], ["Hf", 0.4041, 0.9926, 0.7169], ["O", 0.7944, 0.4357, 0.6075], ["O", 0.8243, 0.7379, 0.6161], ["Hf", 0.3762, 0.455, 0.8096], ["O", 0.4722, 0.7487, 0.5578], ["Al", 0.5652, 0.028, 0.6353], ["O", 0.383, 0.389, 0.9798], ["O", 0.4926, 0.065, 0.8739], ["O", 0.8093, 0.8712, 0.7203], ["O", 0.2315, 0.7192, 0.8715], ["O", 0.5267, 0.6997, 0.7848], ["O", 0.8257, 0.0001, 0.5429], ["O", 0.0221, 0.549, 0.5976], ["O", 0.9915, 0.2912, 0.9561], ["O", 0.3155, 0.8965, 0.6723], ["O", 0.7647, 0.6775, 0.7936], ["O", 0.4084, 0.5034, 0.5141], ["O", 0.4858, 0.4003, 0.5807], ["Al", 0.2907, 0.1784, 0.6529], ["O", 0.5599, 0.4837, 0.8221], ["O", 0.0013, 0.9452, 0.6177], ["O", 0.9822, 0.6256, 0.7856], ["O", 0.7969, 0.2662, 0.891], ["Hf", 0.9017, 0.6569, 0.8463], ["O", 0.824, 0.3336, 0.6901], ["O", 0.0103, 0.5569, 0.8914], ["O", 0.6096, 0.9362, 0.9271], ["O", 0.015, 0.2837, 0.8725], ["Hf", 0.3538, 0.7682, 0.8136], ["O", 0.471, 0.4758, 0.7433], ["O", 0.5866, 0.3222, 0.6569], ["O", 0.1776, 0.5536, 0.7058], ["Hf", 0.6673, 0.0666, 0.542], ["O", 0.728, 0.1281, 0.7433], ["O", 0.2545, 0.3175, 0.6789], ["O", 0.9163, 0.1592, 0.7972], ["O", 0.2924, 0.6169, 0.7865], ["Hf", 0.2014, 0.5479, 0.8937], ["O", 0.6313, 0.1035, 0.4736], ["O", 0.1533, 0.7443, 0.6157], ["O", 0.2202, 0.5684, 0.9613], ["O", 0.4738, 0.0962, 0.7751], ["Hf", 0.1318, 0.6518, 0.5545], ["Hf", 0.9072, 0.1384, 0.8589], ["Al", 0.6203, 0.7763, 0.5754], ["Al", 0.4944, 0.2696, 0.6144], ["O", 0.0251, 0.3667, 0.7582], ["O", 0.0528, 0.0485, 0.8871], ["O", 0.1624, 0.0974, 0.636], ["Hf", 0.4358, 0.9119, 0.9093], ["O", 0.482, 0.1938, 0.9499], ["O", 0.8083, 0.4916, 0.8612], ["Hf", 0.7628, 0.5881, 0.6417], ["O", 0.4028, 0.5555, 0.65], ["O", 0.3251, 0.2713, 0.4998], ["O", 0.3398, 0.2495, 0.6016], ["O", 0.6159, 0.641, 0.6068], ["O", 0.1388, 0.1314, 0.9812], ["O", 0.8038, 0.4678, 0.9579], ["O", 0.2553, 0.7542, 0.5196], ["O", 0.2781, 0.1166, 0.7119], ["Hf", 0.2997, 0.3689, 0.5534], ["Hf", 0.6239, 0.5511, 0.7617], ["O", 0.5107, 0.9753, 0.5208], ["O", 0.302, 0.9405, 0.5738], ["Hf", 0.4501, 0.5728, 0.5869], ["Al", 0.3838, 0.8637, 0.5343], ["Hf", 0.1262, 0.8716, 0.887], ["O", 0.0105, 0.1699, 0.7088], ["O", 0.6088, 0.1556, 0.5984], ["Hf", 0.8728, 0.7138, 0.7312], ["O", 0.6579, 0.9435, 0.8001], ["O", 0.0319, 0.7629, 0.7052], ["Hf", 0.635, 0.1415, 0.905], ["O", 0.915, 0.4184, 0.5084], ["O", 0.7655, 0.7683, 0.8774], ["Hf", 0.2025, 0.9189, 0.624], ["O", 0.1219, 0.1251, 0.4802], ["O", 0.6299, 0.6245, 0.981], ["O", 0.5741, 0.3215, 0.8942], ["O", 0.3729, 0.4916, 0.878], ["Hf", 0.3348, 0.4653, 0.6985], ["O", 0.3739, 0.8781, 0.4726], ["O", 0.2015, 0.1486, 0.7964], ["O", 0.1094, 0.5728, 0.4951], ["Hf", 0.6418, 0.7907, 0.8241], ["Hf", 0.8627, 0.2732, 0.7494], ["Hf", 0.1306, 0.2071, 0.9136], ["O", 0.05, 0.8051, 0.9421], ["Hf", 0.1633, 0.2322, 0.7418], ["Hf", 0.3496, 0.1024, 0.8268], ["O", 0.9273, 0.2397, 0.6076], ["Hf", 0.6831, 0.3675, 0.8428], ["O", 0.0056, 0.7767, 0.539], ["O", 0.2128, 0.3648, 0.9188], ["O", 0.2626, 0.3847, 0.7602], ["Hf", 0.8923, 0.8576, 0.5745], ["O", 0.4425, 0.7821, 0.955], ["O", 0.7869, 0.0264, 0.8863], ["Al", 0.7388, 0.0046, 0.7062], ["O", 0.6245, 0.9255, 0.5962], ["O", 0.178, 0.47, 0.8329], ["O", 0.0012, 0.8048, 0.8507], ["O", 0.2705, 0.5436, 0.5763], ["Al", 0.6289, 0.0931, 0.7877], ["O", 0.2916, 0.9336, 0.8562], ["O", 0.7363, 0.2358, 0.5274], ["O", 0.3508, 0.8913, 0.7686], ["Hf", 0.0739, 0.6418, 0.6628], ["O", 0.2887, 0.1648, 0.8904], ["Hf", 0.3912, 0.3164, 0.9018]]}, "definitions": "The barrier for holes is the channel's valence edge less the insulator's, and that for electrons is the insulator's conduction edge less the channel's. By our own rule, the glass's valence edge passes over one filled level for every 20 anions, which in oxides usually puts it 0.2 to 0.7 eV under the highest, and with nitrogen can put it further. Its conduction edge passes over up to as many empty levels that are spread over fewer than ten atoms.", "run_times": ["r²SCAN and HSE06 on the channel's crystal in our DFT code (8 atoms): 227 s on 16 vCPUs (AMD EPYC).", "melt, quench and vibrations of the glass with PET-MAD, 6 runs (116 atoms): 1,861 to 2,797 s each on 4 vCPUs (AMD EPYC).", "r²SCAN relaxation of the glass in our DFT code, 6 runs (116 atoms): 190 to 754 s each on 16 vCPUs (AMD EPYC, Intel Xeon).", "levels of the glass in our DFT code, once with HSE06 and twice with dielectric-dependent PBE0, 6 runs (116 atoms): 586 to 992 s each on 16 vCPUs (AMD EPYC, Intel Xeon).", "melt and quench of the insulator on the channel with PET-MAD, 10 runs (220 atoms): 720 to 1,123 s each on 16 vCPUs (AMD EPYC, Intel Xeon).", "r²SCAN relaxation of the stack in our DFT code, 10 runs (220 atoms): 225 to 613 s each on 16 vCPUs (Intel Xeon)."]}